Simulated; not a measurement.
{"formula": "ThCoBi", "space_group": "F-43m", "property": "spin–orbit splittings at the band edges", "method": {"name": "r²SCAN with spin–orbit coupling", "program": "dft", "known_error": "In our tests on 11 semiconductors with no atom heavier than tellurium, r²SCAN's split-off energies were typically 5% under the measured ones (in Carrier and Wei, arXiv:cond-mat/0403409), while its gaps are usually too narrow, and its spin splittings have had only one test against measurement (Sakano et al., arXiv:1205.3005)."}, "notes": ["The bands, and so the gap, were made self-consistent with spin–orbit coupling, with no atom moved.", "Coordinates of k are in the reciprocal axes of the conventional cell.", "The remaining notes are on the crystal's structure and ground state.", "r²SCAN puts the magnetic metals Cr, Fe and Co too low in energy beside many of their compounds, so one that has been made can seem unstable, most of all where that element is among its competing phases."], "caution": "The crystal's structure or ground state is in some doubt; see the notes after the results.", "structure": {"cell": {"a": 6.599}, "sites": [["Th", "4a", 0, 0, 0], ["Co", "4c", 0.25, 0.25, 0.25], ["Bi", "4b", 0.5, 0.5, 0.5]], "relaxed_in": "r²SCAN", "starting_structure": "a calculated one from the Alexandria database"}, "values": {"r²SCAN_gap_without_the_coupling_eV": 0.74, "r²SCAN_gap_with_the_coupling_eV": 0.65, "valence_top_at": "X", "conduction_bottom_at": "near k = (0.5, 0.02, 0)", "valence_spin_splitting_meV": 0, "valence_spin_splitting_coefficient_α_eV_Å": "under 0.05", "conduction_spin_splitting_meV": 15}, "ground_state": {"method": "r²SCAN", "program": "dft", "energy_above_hull_meV_per_atom": 61, "magnetic_order": "none"}, "notes_on_the_results": {"notes": ["Without the coupling, neither edge is a threefold level that lies clear of the other bands, so no split-off energy is given.", "Spins at the valence edge: the band's two branches lie within 1 meV of each other. Near X they have no splitting that is linear in k, or one with a coefficient under 0.05 eV Å. The fit gives about 0.021, which is too small to be resolved here.", "Spins at the conduction edge: the band's two branches lie 15 meV apart. The edge is a valley away from the k-points at which time reversal makes them meet, so it has no linear coefficient.", "The remaining notes are on the crystal's structure and ground state.", "Spin–orbit coupling narrows the gap in r²SCAN little, if at all. In our tests on such compounds of Pb, Bi or Po, that gap was typically 20 to 30% narrower than HSE06's, which may itself be too wide."]}, "run_times": {"this_property": ["r²SCAN+SOC single point with band energies (3 atoms, 6×6×6 k-mesh, with a search for the band edges over many further k-points): 13 s on 4 vCPUs (Intel Xeon)."]}}